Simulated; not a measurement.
{"title": "On MgCl₂(10-14), one Mg atom takes 2 tfac in exchange for the surface's halide", "sort": "ligand exchange", "process": "A model of a step in thermal atomic layer etching. Materials and reagents are varied systematically, so this pair needn't be a known or workable etch.", "surface": "MgCl₂(10-14). The reacting atom is one of the top Mg atoms, chosen for its low coordination. It starts with 5 Cl as neighbours, of which no Cl is terminal.", "notation": "Each energy is that of its equation's right side less the left, so it's negative where energy is released. What isn't in square brackets is a gas. tfac is trifluoroacetylacetonate.", "series": [{"series": "On chlorides, heavier halides and chlorinated surfaces, a metal atom takes 2 tfac in exchange for the surface's halide", "what_changes": "the surface", "here": "MgCl₂(10-14)"}, {"series": "On the (10-14) face of a dichloride of the CdCl₂ type, a metal atom takes 2 tfac in exchange for the surface's halide", "what_changes": "the compound", "here": "MgCl₂"}, {"series": "On MgCl₂(10-14), one Mg atom takes 2 of an anionic ligand in exchange for the surface's halide", "what_changes": "the ligand", "here": "tfac"}, {"series": "On MgCl₂(10-14), one Mg atom takes one tfac after another", "what_changes": "their number", "here": 2}, {"series": "On chlorides, heavier halides and chlorinated surfaces, a metal atom takes as many tfac as its valence", "what_changes": "the surface", "here": "MgCl₂(10-14)"}], "method": {"slab": "The slab was cut from the crystal, at r²SCAN+rVV10's lattice, as a stoichiometric and nonpolar one whose ending the learned potential PET-MAD chose. Both its sides were relaxed in r²SCAN+rVV10 before its lowest atoms were held. For this record DFT relaxed all but the 18 held atoms of the slab's 72 (Mg₂₄Cl₄₈), in a periodic cell of 13.03 by 13.03 Å at 113° (1.56 nm²) that is 27.5 Å high.", "dft": "Plane-wave PAW DFT in our DFT code, with a cutoff of 570 eV (around which the plane waves fade out), the Γ point alone, Gaussian smearing of 0.02 eV and a dipole correction. Each gas is one molecule in a box, at the same cutoff. Structures were converged on r²SCAN+rVV10's own forces, to 0.03 eV/Å unless a doubt says otherwise, by our optimiser, in which a learned potential only chooses the next point. Each energy is then a single point with a search for lower electronic states, magnetic ones included. The values in HSE06-D3(BJ), rev-vdW-DF2, RPBE and ωB97M-V are such single points on r²SCAN+rVV10's structures, and not those methods' own minima or saddles. RPBE has no dispersion term, so can put a state that dispersion binds, as it does a large adsorbed molecule, far too high.", "search": "Each changed surface was searched with the potential PET-MAD-S 1.6, learned from r²SCAN without spin, with D3(BJ) added, in 144 to 480 relaxations from random starts, short hot dynamics, ligands placed anew and hops of anions. Only forms in which every ligand is whole and bonded to the reacting atom, and no other metal atom has moved by over 1.6 Å, were counted. Those counts include a deeper search, from new starts and with more moves of anions, for the surface with 2 tfac on its Mg atom and 2 Cl fewer and the surface without its Mg atom and 2 Cl. The vacancy was also searched without the limit on moves, which gained 0.1 eV at most. Molecules' shapes and spins were searched with the learned potential OrbMol-v2. DFT relaxed the lowest one or few of each, and its own lowest is given. A lower form may exist.", "crystal": "The bulk crystal is MgCl₂ in the space group R-3m, relaxed in r²SCAN+rVV10, with a 7×7×7 mesh of k-points."}, "known_errors": ["This sort missed our check against the temperatures at which chlorosilanes and TiCl₄ begin to etch fluoride powders, which tests only an order. Over 17 cases, the energy of an atom's whole removal from one flat face in r²SCAN+rVV10 put 28 of 38 like pairs (74%) in the measured order, where the mark was 75% and chance gives 50%. Those cases rest on seven slabs, and no other ligand or sort of surface was tested.", "A search with twice the effort and another seed led DFT to a form of one of the changed surfaces over 0.1 eV lower in 11 of 46 repeated cases (by up to 1.33 eV). Those repeats were made without any deeper search. On halides, slabs with 1.5 to 2.1 times the atoms changed 12 cases' energies by 0.076 eV on average (2.1% of their mean size), and by at most 0.22. VASP, on the same structures and where it found the same total moments, changed 26 cases' energies by 0.035 eV on average (1.3% of their mean size), and by at most 0.18. A finer k-mesh changed 24 cases' energies by 0.007 eV on average (0.2% of their mean size), and by at most 0.08.", "With two or more ligands on the atom, one search alone can miss a far lower form. ", "Molecules and crystals passed our check of the changes between like cases, against measured or tabulated enthalpies, which include the vibrations that these energies lack. r²SCAN+rVV10's mean errors, with their shares of the enthalpies' mean size, were 0.17 eV (5%) for 19 sublimations of halides, 0.10 eV (9%) for 13 gaseous dimers and adducts, 0.31 eV (33%) for 9 gas reactions that each exchange two to four F for Cl (half of it from InF₃ alone) and 0.33 eV (35%) for 4 reactions that form gaseous acetylacetonates. In the first two groups its values mostly lie above the enthalpies. On r²SCAN+rVV10's structures the four shares were 4, 8, 50 and 52% in HSE06-D3(BJ); 11, 10, 39 and 46% in rev-vdW-DF2; 43, 42, 41 and 53% in RPBE; 4, 5, 35 and 24% in ωB97M-V.", "Energies are electronic ones, extrapolated to no smearing, with no zero-point, thermal or entropy terms and no spin–orbit coupling. They hold for this slab and coverage, and the slab's size wasn't varied for this case.", "These are differences between minima. No barrier was calculated, nor any decomposition of the ligands, and each gas is the one written molecule, though some would condense or form larger ones."], "values": [{"quantity": "energy to take up the last ligand from its acid", "definition": "[the surface with 1 tfac on its Mg atom and 1 Cl fewer] + Htfac → [the surface with 2 tfac on its Mg atom and 2 Cl fewer] + HCl", "eV": {"r²SCAN+rVV10": -0.23, "HSE06-D3(BJ)": -0.04, "rev-vdW-DF2": -0.13, "RPBE": 0.73, "ωB97M-V": -0.3}, "agreement": "The 4 methods with dispersion agree on the sign, and span 0.26 eV, or 113% of r²SCAN+rVV10's value. RPBE, without dispersion, has the opposite sign to r²SCAN+rVV10."}, {"quantity": "energy for the atom to leave with its ligands", "definition": "[the surface with 2 tfac on its Mg atom and 2 Cl fewer] → [the surface without its Mg atom and 2 Cl] + Mg(tfac)₂", "eV": {"r²SCAN+rVV10": 2.44, "HSE06-D3(BJ)": 2.35, "rev-vdW-DF2": 2.09, "RPBE": -0.11, "ωB97M-V": 2.56}, "agreement": "The 4 methods with dispersion agree on the sign, and span 0.47 eV, or 19% of r²SCAN+rVV10's value. RPBE, without dispersion, has the opposite sign to r²SCAN+rVV10."}, {"quantity": "energy for the atom to leave as its plain halide", "definition": "[the starting surface] → [the surface without its Mg atom and 2 Cl] + MgCl₂", "eV": {"r²SCAN+rVV10": 3.39, "HSE06-D3(BJ)": 3.48, "rev-vdW-DF2": 3.07, "RPBE": 1.98, "ωB97M-V": 3.39}, "agreement": "The 4 methods with dispersion agree on the sign, and span 0.41 eV, or 12% of r²SCAN+rVV10's value. RPBE, without dispersion, has the same sign as r²SCAN+rVV10."}, {"quantity": "energy of the whole removal from this site", "definition": "[the starting surface] + 2 Htfac → [the surface without its Mg atom and 2 Cl] + Mg(tfac)₂ + 2 HCl", "eV": {"r²SCAN+rVV10": 2.11, "HSE06-D3(BJ)": 2.27, "rev-vdW-DF2": 1.9, "RPBE": 1.03, "ωB97M-V": 2.06}, "agreement": "The 4 methods with dispersion agree on the sign, and span 0.37 eV, or 18% of r²SCAN+rVV10's value. RPBE, without dispersion, has the same sign as r²SCAN+rVV10."}, {"quantity": "energy of the whole removal from the bulk crystal", "definition": "[one Mg atom's share of the bulk crystal] + 2 Htfac → Mg(tfac)₂ + 2 HCl", "eV": {"r²SCAN+rVV10": 1.43, "HSE06-D3(BJ)": 1.57, "rev-vdW-DF2": 1.25, "RPBE": 0.58, "ωB97M-V": 1.37}, "agreement": "The 4 methods with dispersion agree on the sign, and span 0.32 eV, or 22% of r²SCAN+rVV10's value. RPBE, without dispersion, has the same sign as r²SCAN+rVV10."}], "states": {"about": "All of these are r²SCAN+rVV10's, unless a key names another method. An atom's number is its place in the cell, and a bonded neighbour is any atom within about 1.3 times the sum of the covalent radii. A slab's gap and edges are those of the whole thin slab at its k-points, surface states and underside included, so they aren't the material's own. Where a molecule has no bound empty level, its LUMO is a state of its box. The dipole is the whole cell's, and is positive where its positive end is on top. Numbers differ from state to state. Positions are those of the reacting atom, its ligands and their bonded neighbours, or of the atoms around a vacancy, with the vacuum along +z.", "each": [{"state": "the starting surface", "formula": "Mg₂₄Cl₄₈", "bonded_neighbours_Å": {"Mg24": "Cl66 2.39, Cl61 2.39, Cl48 2.44, Cl58 2.56, Cl59 2.56"}, "bonds_that_tie_it_to_the_surface_Å": {"Mg24": [2.39, 2.39, 2.44, 2.56, 2.56]}, "bader_charges_e": {"Mg24": 1.74}, "gap_eV": {"r²SCAN+rVV10": 6.11, "HSE06-D3(BJ)": 6.69}, "band_edges_from_the_vacuum_eV": {"r²SCAN+rVV10": {"highest_filled": -7.84, "lowest_empty": -1.73}, "HSE06-D3(BJ)": {"highest_filled": -8.43, "lowest_empty": -1.74}}, "dipole_e_Å": 0.01, "positions_Å": "Mg24 9.83 1.74 13.87; Cl48 9.98 1.96 11.45; Cl58 9.31 4.24 13.98; Cl59 12.34 2.24 13.98; Cl61 10.53 -0.49 14.39; Cl66 7.51 1.51 14.39"}, {"state": "the surface with 1 tfac on its Mg atom and 1 Cl fewer", "formula": "Mg₂₄C₅H₄O₂Cl₄₇F₃", "other_starts_relaxed_by_dft_lie_higher_by_eV": [0.0, 0.0, 0.02], "bonded_neighbours_Å": {"Mg24": "O81 2.07, Cl61 2.41, Cl48 2.43, Cl58 2.49, Cl59 2.59"}, "bonds_that_tie_it_to_the_surface_Å": {"Mg24": [2.41, 2.43, 2.49, 2.59]}, "ligands'_bonds_to_metal_atoms_Å": ["tfac: O72–Mg23 1.98, O81–Mg23 2.17, O81–Mg24 2.07"], "rise_from_its_starting_place_Å": 0.08, "bader_charges_e": {"Mg24": 1.75, "O72": -1.27, "O81": -1.38, "sum over the ligands": -0.91}, "gap_eV": {"r²SCAN+rVV10": 3.61, "HSE06-D3(BJ)": 4.45}, "dipole_e_Å": 0.01}, {"state": "the surface with 2 tfac on its Mg atom and 2 Cl fewer", "formula": "Mg₂₄C₁₀H₈O₄Cl₄₆F₆", "other_starts_relaxed_by_dft_lie_higher_by_eV": [0.14, 0.17, 0.17], "bonded_neighbours_Å": {"Mg24": "O94 1.96, O80 2.08, O71 2.11, Cl59 2.46, Cl58 2.53, Cl48 2.54"}, "bonds_that_tie_it_to_the_surface_Å": {"Mg24": [2.46, 2.53, 2.54]}, "ligands'_bonds_to_metal_atoms_Å": ["tfac: O71–Mg23 2.15, O71–Mg24 2.11, O80–Mg15 2.28, O80–Mg24 2.08", "tfac: O85–Mg15 1.95, O94–Mg24 1.96"], "rise_from_its_starting_place_Å": 0.32, "bader_charges_e": {"Mg24": 1.76, "O71": -1.34, "O80": -1.33, "O85": -1.32, "O94": -1.33, "sum over the ligands": -1.83}, "gap_eV": {"r²SCAN+rVV10": 2.76, "HSE06-D3(BJ)": 3.6}, "band_edges_from_the_vacuum_eV": {"r²SCAN+rVV10": {"highest_filled": -6.41, "lowest_empty": -3.65}, "HSE06-D3(BJ)": {"highest_filled": -6.88, "lowest_empty": -3.28}}, "dipole_e_Å": 0.31, "positions_Å": "Mg15 12.80 -0.03 14.23; Mg23 6.97 3.65 13.95; Mg24 10.14 2.12 14.19; Cl48 10.00 2.05 11.65; Cl58 9.30 4.50 14.01; Cl59 12.56 2.48 13.91; O71 8.06 1.84 14.38; C72 7.84 0.95 15.29; C73 6.64 1.28 16.19; F74 6.75 0.76 17.42; F75 5.48 0.88 15.68; F76 6.59 2.63 16.34; C77 8.55 -0.19 15.57; C78 9.82 -0.60 15.07; C79 10.39 -1.86 15.62; O80 10.53 0.09 14.27; H81 8.14 -0.81 16.35; H82 11.22 -1.59 16.28; H83 10.81 -2.46 14.82; H84 9.66 -2.44 16.17; O85 12.68 0.32 16.14; C86 12.91 1.02 17.16; C87 14.09 0.49 18.00; F88 14.43 1.29 19.02; F89 13.77 -0.71 18.51; F90 15.18 0.33 17.23; C91 12.24 2.14 17.63; C92 11.07 2.73 17.08; C93 10.57 4.02 17.66; O94 10.42 2.24 16.12; H95 12.65 2.61 18.51; H96 10.76 4.81 16.93; H97 9.49 3.96 17.80; H98 11.06 4.28 18.60"}, {"state": "Htfac", "formula": "C₅H₅O₂F₃", "bonded_neighbours_Å": {"H1": "O11 1.02"}, "bader_charges_e": {"H1": 0.65, "O11": -1.19}}, {"state": "HCl", "formula": "HCl", "bonded_neighbours_Å": {"H1": "Cl2 1.28"}, "bader_charges_e": {"H1": 0.29, "Cl2": -0.29}}, {"state": "the surface without its Mg atom and 2 Cl", "formula": "Mg₂₃Cl₄₆", "bonded_neighbours_Å": {"Cl46": "Mg20 2.39, Mg17 2.39", "Cl63": "Mg23 2.30, Mg17 2.50", "Cl57": "Mg15 2.29, Mg20 2.50", "Mg17": "Cl46 2.39, Cl63 2.50, Cl49 2.51, Cl56 2.58, Cl44 2.59, Cl32 2.61", "Mg23": "Cl63 2.30, Cl62 2.34, Cl56 2.39, Cl54 2.40", "Mg15": "Cl57 2.29, Cl59 2.34, Cl47 2.39, Cl58 2.40", "Cl56": "Mg23 2.39, Mg14 2.50, Mg17 2.58", "Mg14": "Cl44 2.46, Cl31 2.47, Cl40 2.47, Cl56 2.50, Cl41 2.53, Cl54 2.54"}, "gap_eV": {"r²SCAN+rVV10": 5.61, "HSE06-D3(BJ)": 6.21}, "dipole_e_Å": 0.23, "positions_Å": "Mg14 6.40 6.47 11.41; Mg15 13.34 -0.01 13.90; Mg17 9.42 4.27 11.63; Mg23 6.79 4.21 13.86; Cl46 9.98 1.95 11.47; Cl56 6.86 4.01 11.48; Cl57 12.39 2.07 14.11; Cl63 9.07 4.16 14.10"}, {"state": "Mg(tfac)₂", "formula": "MgC₁₀H₈O₄F₆", "bonded_neighbours_Å": {"Mg1": "O25 1.94, O11 1.94, O2 1.94, O16 1.94"}, "bader_charges_e": {"Mg1": 1.77, "O2": -1.29, "O11": -1.31, "O16": -1.29, "O25": -1.31}, "homo_lumo_gap_eV": {"r²SCAN+rVV10": 3.62, "HSE06-D3(BJ)": 4.45}, "positions_Å": "Mg1 10.80 8.77 10.39; O2 12.49 7.86 10.63; C3 13.53 8.40 11.10; C4 14.73 7.43 11.19; F5 14.42 6.38 11.95; F6 15.04 6.98 9.97; F7 15.83 8.00 11.70; C8 13.70 9.71 11.54; C9 12.66 10.67 11.51; C10 12.94 12.05 12.00; O11 11.49 10.43 11.09; H12 14.66 10.00 11.92; H13 13.97 12.20 12.30; H14 12.28 12.26 12.85; H15 12.67 12.77 11.22; O16 9.95 8.78 8.64; C17 8.78 8.36 8.41; C18 8.38 8.50 6.93; F19 8.42 9.78 6.56; F20 9.23 7.82 6.15; F21 7.14 8.04 6.68; C22 7.86 7.84 9.31; C23 8.13 7.68 10.68; C24 7.08 7.11 11.58; O25 9.22 8.01 11.23; H26 6.90 7.53 8.93; H27 7.48 6.23 12.09; H28 6.84 7.84 12.35; H29 6.17 6.83 11.04"}, {"state": "MgCl₂", "formula": "MgCl₂", "bonded_neighbours_Å": {"Mg1": "Cl3 2.17, Cl2 2.17"}, "bader_charges_e": {"Mg1": 1.7, "Cl3": -0.85}}]}, "run_times": ["r²SCAN+rVV10 relaxation in our DFT code, with the learned potential PET-MAD choosing the steps, 11 runs (69 to 98 atoms): 32 to 150 s each on 16 vCPUs (AMD EPYC, Intel Xeon).", "r²SCAN+rVV10 single point in our DFT code, with a search for lower electronic states, 11 runs (69 to 98 atoms): 41 to 191 s each on 16 vCPUs (AMD EPYC, AMD EPYC 9755, Intel Xeon, Intel Xeon Platinum 8259CL).", "search for low forms with the learned potential PET-MAD and D3(BJ), 7 runs (69 to 98 atoms): 631 to 2,840 s each on 16 vCPUs (AMD EPYC, Intel Xeon).", "search for low forms with the learned potential PET-MAD and D3(BJ) (72 atoms): 711 s on 32 vCPUs (AMD EPYC).", "rev-vdW-DF2 single point in our DFT code, with a search for lower electronic states, 5 runs (69 to 98 atoms): 30 to 91 s each on 16 vCPUs (AMD EPYC, AMD EPYC 9755, Intel Xeon).", "RPBE single point in our DFT code, with a search for lower electronic states, 5 runs (69 to 98 atoms): 20 to 59 s each on 16 vCPUs (AMD EPYC, AMD EPYC 9755, Intel Xeon).", "HSE06-D3(BJ) single point in our DFT code, with a search for lower electronic states, 3 runs (69 to 72 atoms): 12 to 16 s each on one H200.", "ωB97M-V single point in our DFT code, with a search for lower electronic states, 3 runs (69 to 72 atoms): 26 to 29 s each on one H200.", "HSE06-D3(BJ) single point in our DFT code, with a search for lower electronic states, 2 runs (85 to 98 atoms): 17 to 21 s each on one H100.", "ωB97M-V single point in our DFT code, with a search for lower electronic states, 2 runs (85 to 98 atoms): 41 to 44 s each on one H100.", "search for a molecule's low forms with the learned potential OrbMol-v2, 4 runs (2 to 29 atoms): 8 to 198 s each on 8 vCPUs (AMD EPYC).", "r²SCAN+rVV10 relaxation of a molecule in our DFT code, with the learned potential OrbMol-v2 choosing the steps, 4 runs (2 to 29 atoms): 13 to 47 s each on 16 vCPUs (AMD EPYC).", "r²SCAN+rVV10 single point of a molecule in our DFT code, with a search for lower electronic states, 2 runs (15 to 29 atoms): 43 to 65 s each on 16 vCPUs (AMD EPYC).", "rev-vdW-DF2 single point of a molecule in our DFT code, with a search for lower electronic states, 2 runs (15 to 29 atoms): 20 to 110 s each on 16 vCPUs (AMD EPYC, Intel Xeon).", "RPBE single point of a molecule in our DFT code, with a search for lower electronic states, 2 runs (15 to 29 atoms): 10 to 151 s each on 16 vCPUs (AMD EPYC, Intel Xeon).", "HSE06-D3(BJ) single point of a molecule in our DFT code, with a search for lower electronic states (15 atoms): 19 s on one H200.", "ωB97M-V single point of a molecule in our DFT code, with a search for lower electronic states (15 atoms): 22 s on one H200.", "r²SCAN+rVV10 single point of a molecule in our DFT code, with a search for lower electronic states, 2 runs (2 to 3 atoms): 36 to 37 s each on 8 vCPUs (AMD EPYC).", "rev-vdW-DF2 single point of a molecule in our DFT code, with a search for lower electronic states, 2 runs (2 to 3 atoms): 21 to 24 s each on 8 vCPUs (AMD EPYC).", "RPBE single point of a molecule in our DFT code, with a search for lower electronic states, 2 runs (2 to 3 atoms): 9 to 12 s each on 8 vCPUs (AMD EPYC).", "HSE06-D3(BJ) single point of a molecule in our DFT code, with a search for lower electronic states, 2 runs (2 to 3 atoms): 17 to 25 s each on 8 vCPUs (AMD EPYC).", "ωB97M-V single point of a molecule in our DFT code, with a search for lower electronic states, 2 runs (2 to 3 atoms): 52 to 60 s each on 8 vCPUs (AMD EPYC).", "HSE06-D3(BJ) single point of a molecule in our DFT code, with a search for lower electronic states (29 atoms): 280 s on 16 vCPUs (Intel Xeon).", "a run of our DFT code that needed more memory (29 atoms): 381 s on 16 vCPUs (Intel Xeon).", "ωB97M-V single point of a molecule in our DFT code, with a search for lower electronic states (29 atoms): 33 s on one H100.", "r²SCAN+rVV10 single point of the bulk crystal in our DFT code, with a search for lower electronic states (3 atoms): 4 s on 16 vCPUs (AMD EPYC).", "rev-vdW-DF2 single point of the bulk crystal in our DFT code, with a search for lower electronic states (3 atoms): 4 s on 16 vCPUs (AMD EPYC).", "RPBE single point of the bulk crystal in our DFT code, with a search for lower electronic states (3 atoms): 4 s on 16 vCPUs (AMD EPYC).", "HSE06-D3(BJ) single point of the bulk crystal in our DFT code, with a search for lower electronic states (3 atoms): 69 s on 16 vCPUs (AMD EPYC).", "ωB97M-V single point of the bulk crystal in our DFT code, with a search for lower electronic states (3 atoms): 16 s on one H200."]}